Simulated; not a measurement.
{"formula": "LaCuSe2", "space_group": "P2_1/c", "property": "spin–orbit splittings at the band edges", "method": {"name": "r²SCAN with spin–orbit coupling", "program": "dft", "known_error": "In our tests on 11 semiconductors with no atom heavier than tellurium, r²SCAN's split-off energies were typically 5% under the measured ones (in Carrier and Wei, arXiv:cond-mat/0403409), while its gaps are usually too narrow, and its spin splittings have had only one test against measurement (Sakano et al., arXiv:1205.3005)."}, "notes": ["The bands, and so the gap, were made self-consistent with spin–orbit coupling, with no atom moved.", "The crystal has an inversion, which with time reversal keeps every level twofold, so no band's spins are split.", "The remaining notes are on the crystal's structure and ground state.", "r²SCAN puts Cu's and Ag's filled d levels too high, so such a compound's gap is typically 0.6 to 1.1 eV too narrow, and can close."], "values": {"r²SCAN_gap_without_the_coupling_eV": 1.2, "r²SCAN_gap_with_the_coupling_eV": 1.17, "valence_top_at": "Γ", "conduction_bottom_at": "Γ", "valence_spin_splitting_meV": 0, "valence_spin_splitting_coefficient_α_eV_Å": 0, "conduction_spin_splitting_meV": 0, "conduction_spin_splitting_coefficient_α_eV_Å": 0}, "structure": {"cell": {"a": 6.853, "b": 7.596, "c": 7.24, "beta": 97.26}, "sites": [["La", "4e", 0.191, 0.0503, 0.2999], ["Cu", "4e", 0.4314, 0.6571, 0.452], ["Se", "4e", 0.0901, 0.7249, 0.4985], ["Se", "4e", 0.4088, 0.1144, 0.7229]], "relaxed_in": "r²SCAN", "starting_structure": "a measured one from the Crystallography Open Database"}, "ground_state": {"method": "r²SCAN", "program": "dft", "energy_above_hull_meV_per_atom": 0, "magnetic_order": "none"}, "notes_on_the_results": {"notes": ["Without the coupling, neither edge is a threefold level that lies clear of the other bands, so no split-off energy is given."]}, "run_times": {"this_property": ["r²SCAN+SOC single point with band energies (16 atoms, 36 k-points, with a search for the band edges over many further k-points): 26 s on 16 vCPUs (AMD EPYC)."]}}